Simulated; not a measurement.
{"formula": "La2Au3Ga4Al", "space_group": "P-4m2", "property": "relaxed structure and formation energy", "method": {"name": "r²SCAN", "program": "our DFT code", "known_error": "On alloys and other crystals with few anions or none in our tests, it missed measured formation enthalpies by 0.05 eV per atom and volumes by 1.5% on average. Its competing phases and elements may have used any of our builds. Put on one zero, their energies agreed within 0.13 meV per atom in nine of ten, but about one magnetic run in fifty ended in another state."}, "notes": ["A learned potential took the relaxation's first steps, and DFT finished it. No distortion of lower symmetry was looked for, except any that an order of spins or orbitals brings, so the crystal may be unstable against one.", "The values with spin–orbit coupling rest on a further run, with no atom moved. All the others leave it out. In our tests on six compounds, our DFT code and VASP differed by 0.01 eV per atom on average in the coupling's effect on the formation energy.", "The hull is built from a list of measured and predicted phases of these elements, in the same method. Most of those were relaxed by a learned potential and then loosely by DFT, which in a few left the potential's cell as it was.", "In our tests the cohesive energies of 22 transition metals missed by 0.4 eV per atom on average, and a compound carries its elements' errors in proportion.", "The states at the Fermi level are averaged over about 0.1 eV.", "A label such as Au1 counts that element's sites, in the structure's order.", "The formation energy is relative to double hcp La, fcc Au, α-Ga and fcc Al.", "Our list of phases has no other structure of this formula, so none was compared."], "structure": {"cell": {"a": 4.349, "c": 10.907}, "sites": [["La", "2g", 0, 0.5, 0.2512], ["Au", "1a", 0, 0, 0], ["Au", "2g", 0, 0.5, 0.6309], ["Ga", "1c", 0.5, 0.5, 0.5], ["Ga", "1d", 0, 0, 0.5], ["Ga", "2g", 0, 0.5, 0.8631], ["Al", "1b", 0.5, 0.5, 0]], "relaxed_in": "r²SCAN", "before_relaxation": {"source": "a calculated one from the Alexandria database", "space_group": "P-4m2", "cell": {"a": 4.368, "c": 11.071}, "sites": [["La", "2g", 0, 0.5, 0.2503], ["Au", "1a", 0, 0, 0], ["Au", "2g", 0, 0.5, 0.6336], ["Ga", "1c", 0.5, 0.5, 0.5], ["Ga", "1d", 0, 0, 0.5], ["Ga", "2g", 0, 0.5, 0.8635], ["Al", "1b", 0.5, 0.5, 0]]}}, "values": {"formation_energy_eV_per_atom": -0.748, "energy_above_hull_meV_per_atom": 20, "cohesive_energy_eV_per_atom": 4.06, "band_gap_eV": 0.0, "states_at_fermi_level_per_eV_per_atom": 0.36, "unenhanced_sommerfeld_coefficient_mJ_per_K2_per_mol_of_atoms": 0.85, "density_g_per_cm3": 9.46, "volume_Å3_per_atom": 20.63, "magnetic_order": "none", "formation_energy_with_spin_orbit_eV_per_atom": -0.772, "band_gap_with_spin_orbit_eV": 0.0, "states_at_fermi_level_with_spin_orbit_per_eV_per_atom": 0.36, "dimensions_of_bonding": 3, "is_polar": false, "nearest_neighbours_Å": {"Au–Ga": 2.53, "Ga–Al": 2.64, "La–Ga": 3.32}, "neighbours": {"La": "8 Ga (4 at 3.32 and 4 at 3.48 Å), 6 Au (4 at 3.33 and 2 at 3.50 Å) and 2 Al at 3.50 Å", "Au1": "4 Ga at 2.64 Å, 4 Al at 3.08 Å and 4 La at 3.50 Å [distorted cuboctahedron]", "Au2": "5 Ga (1 at 2.53 and 4 at 2.60 Å) and 4 La at 3.33 Å", "Ga1 and Ga2": "4 Au at 2.60 Å, 4 Ga at 3.08 Å and 4 La at 3.48 Å [distorted cuboctahedron]", "Ga3": "3 Au (1 at 2.53 and 2 at 2.64 Å), 2 Al at 2.64 Å and 4 La at 3.32 Å", "Al": "4 Ga at 2.64 Å, 4 Au at 3.08 Å and 4 La at 3.50 Å [distorted cuboctahedron]"}, "lowest_mixture_of_other_formulas": [{"formula": "La2Au3Ga5", "space_group": "Ibam", "share_of_atoms": 0.5, "formation_energy_eV_per_atom": -0.757, "structure_is_from": "Alexandria"}, {"formula": "LaAu2Al2", "space_group": "P4/nmm", "share_of_atoms": 0.25, "formation_energy_eV_per_atom": -0.83, "structure_is_by_analogy": true}, {"formula": "LaAuGa3", "space_group": "I4mm", "share_of_atoms": 0.25, "formation_energy_eV_per_atom": -0.729, "structure_is_by_analogy": true}], "energy_above_that_mixture_meV_per_atom": 20}, "notes_on_the_results": {"notes": ["No lower state came from starting with parallel or opposed spins."]}, "run_times": {"relaxation_and_ground_state": ["The learned potential PET-MAD, first guess at the structure, which DFT may not use (10 atoms): 15 s on 4 vCPUs (AMD EPYC).", "Our DFT code, r²SCAN single point, 9 runs: from 13 s (10 atoms, 144 k-points, light settings) to 52 s (20 atoms, 72 k-points, spin-polarised, light settings) on 4 vCPUs (AMD EPYC), summing to 4.4 min.", "Our DFT code, r²SCAN single point, 2 runs (20 atoms, 72 k-points, spin-polarised, light settings): 21 to 22 s each on 16 vCPUs (AMD EPYC).", "Our DFT code, r²SCAN relaxation (10 atoms, 196 k-points, 4 steps): 12 s on 16 vCPUs (AMD EPYC).", "Our DFT code, r²SCAN single point with band energies (10 atoms, 256 k-points, bands at 121 k-points): 16 s on 16 vCPUs (AMD EPYC).", "Our DFT code, r²SCAN single point with density of states (10 atoms, 147 k-points, 1,176-point k-mesh for the density of states): 13 s on 16 vCPUs (AMD EPYC).", "Our DFT code, r²SCAN+SOC single point with density of states (10 atoms, 147 k-points, 1,176-point k-mesh for the density of states): 39 s on 16 vCPUs (AMD EPYC).", "Together these used 51 vCPU-minutes."]}}